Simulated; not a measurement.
{"formula": "Ba7Au4Zn", "space_group": "Cm", "property": "electric field gradients and quadrupole couplings", "method": {"name": "r²SCAN", "program": "dft", "known_error": "These runs use the DFT code's usual PAW data, as the ground state did."}, "notes": ["The gradients are for atoms at rest. Vzz is the tensor's principal value of largest size. A coupling is the size of eQVzz/h, for the isotope's tabulated quadrupole moment Q (Stone, IAEA, INDC(NDS)-0833, 2021). A site's number counts its element's sites in the structure's order.", "Spin–orbit coupling is left out, which can move the gradients at and beside Au. In our tests it moved some heavy elements' by next to nothing, and Bi's in Bi₂Se₃ by over half.", "The gradients are those of the magnetic state, whose order, uneven filling of the orbitals or slight distortion can give a site a gradient or an asymmetry that the structure's symmetry forbids. Where it makes a site's atoms differ, the largest is given. An NQR line leaves out the hyperfine field of that order, which would split it."], "caution": "Some of these results are doubtful; see the notes after them.", "structure": {"cell": {"a": 15.758, "b": 4.565, "c": 14.225, "beta": 103.84}, "sites": [["Ba", "2a", 0, 0, 0], ["Ba", "2a", 0.0814, 0, 0.574], ["Ba", "2a", 0.2877, 0, 0.4324], ["Ba", "2a", 0.3887, 0, 0.7367], ["Ba", "2a", 0.5398, 0, 0.2796], ["Ba", "2a", 0.6964, 0, 0.8369], ["Ba", "2a", 0.7776, 0, 0.1392], ["Au", "2a", 0.0423, 0, 0.7876], ["Au", "2a", 0.1562, 0, 0.2072], ["Au", "2a", 0.3403, 0, 0.968], ["Au", "2a", 0.7425, 0, 0.6074], ["Zn", "2a", 0.9228, 0, 0.3691]], "relaxed_in": "r²SCAN", "starting_structure": "a calculated one from the Alexandria database"}, "values": {"sites": {"Ba1": {"Vzz_1e21_V_per_m2": -4.12, "asymmetry": 0.42, "isotope": "137Ba", "quadrupole_coupling_size_MHz": 23.5, "highest_NQR_line_MHz": 12.1}, "Ba2": {"Vzz_1e21_V_per_m2": -4.56, "asymmetry": 0.43, "isotope": "137Ba", "quadrupole_coupling_size_MHz": 26.0, "highest_NQR_line_MHz": 13.4}, "Ba3": {"Vzz_1e21_V_per_m2": 1.7, "asymmetry": 0.89, "isotope": "137Ba", "quadrupole_coupling_size_MHz": 9.7, "highest_NQR_line_MHz": 5.45}, "Ba4": {"Vzz_1e21_V_per_m2": 5.37, "asymmetry": 0.24, "isotope": "137Ba", "quadrupole_coupling_size_MHz": 30.6, "highest_NQR_line_MHz": 15.5}, "Ba5": {"Vzz_1e21_V_per_m2": 7.1, "asymmetry": 0.1, "isotope": "137Ba", "quadrupole_coupling_size_MHz": 40.5, "highest_NQR_line_MHz": 20.3}, "Ba6": {"Vzz_1e21_V_per_m2": 4.88, "asymmetry": 0.43, "isotope": "137Ba", "quadrupole_coupling_size_MHz": 27.8, "highest_NQR_line_MHz": 14.3}, "Ba7": {"Vzz_1e21_V_per_m2": 2.14, "asymmetry": 0.68, "isotope": "137Ba", "quadrupole_coupling_size_MHz": 12.2, "highest_NQR_line_MHz": 6.56}, "Au1": {"Vzz_1e21_V_per_m2": 2.7, "asymmetry": 0.19, "Vzz_axis": "at 62° to its shortest bond (to Ba)", "isotope": "197Au", "quadrupole_coupling_size_MHz": 35.7, "highest_NQR_line_MHz": 17.9}, "Au2": {"Vzz_1e21_V_per_m2": -10.5, "asymmetry": 0.25, "Vzz_axis": "towards a neighbouring Ba", "isotope": "197Au", "quadrupole_coupling_size_MHz": 139, "highest_NQR_line_MHz": 70.0}, "Au3": {"Vzz_1e21_V_per_m2": -10.2, "asymmetry": 0.31, "Vzz_axis": "along c", "isotope": "197Au", "quadrupole_coupling_size_MHz": 134, "highest_NQR_line_MHz": 68.3}, "Au4": {"Vzz_1e21_V_per_m2": -8.31, "asymmetry": 0.42, "Vzz_axis": "at 84° to its shortest bond (to Ba)", "isotope": "197Au", "quadrupole_coupling_size_MHz": 110, "highest_NQR_line_MHz": 56.6}, "Zn": {"Vzz_1e21_V_per_m2": -2.32, "asymmetry": 0.74, "isotope": "67Zn", "quadrupole_coupling_size_MHz": 6.84, "highest_NQR_line_MHz": 1.89}}}, "ground_state": {"method": "r²SCAN", "program": "dft", "energy_above_hull_meV_per_atom": 46, "magnetic_order": "ferromagnetic", "kind_of_order_is_decided_in_this_method": false}, "notes_on_the_results": {"notes": ["The gradient at Au1, Au2, Au3 and Au4 is less sure than the known error says. Those of linear gold(I) were 11 to 38% too small, and those of square-planar gold(III) up to 1.9 mm/s off, most of all where the measured one is near zero.", "At Ba1, Ba2, Ba3, Ba4, Ba5, Ba6, Ba7 and Zn, a coarser mesh of k-points may change the gradient by up to a quarter, or by 0.04 × 10²¹ V/m² where it is small.", "Where the asymmetry is near 1, Vzz's sign and axis say little.", "The remaining notes are on the crystal's structure and ground state.", "The magnetic order is undecided, since no order with opposed spins was tried. DFT often gives a metal weak moments that the real one lacks, so this one's may not be real."]}, "run_times": {"this_property": ["r²SCAN single point with electric field gradients (12 atoms, 432 k-points, spin-polarised): 13 min on 16 vCPUs (Intel Xeon).", "r²SCAN single point with electric field gradients on a coarser k-mesh as a check (12 atoms, 225 k-points, spin-polarised): 7.4 min on 16 vCPUs (Intel Xeon).", "Together these used 5.3 vCPU-hours."]}}